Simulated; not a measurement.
{"formula": "BaSr2SiO", "space_group": "P4/mmm", "property": "Bader charges", "method": {"name": "r²SCAN+rVV10, with Bader's analysis of the density", "program": "our DFT code", "known_error": "In our tests on over 100 crystals, our DFT code's and VASP's mean charges of an element differed by 0.01 e in the median, and by about 0.3 e at most, in perchlorates, where our DFT code's match a calculation with all the electrons."}, "notes": ["A Bader charge is not an oxidation state: in a salt it's usually smaller, and in an alloy it also counts how the atoms share the space.", "Our own script averages the atoms' charges, and gives any maximum of the density on a bond between two like atoms of a non-metal or metalloid to those atoms.", "Electrons between the atoms, as in an electride, count as an atom's unless the density has a maximum there."], "caution": "The crystal's structure or ground state is in some doubt; see the notes after the results.", "structure": {"cell": {"a": 5.076, "c": 5.249}, "sites": [["Ba", "1a", 0, 0, 0], ["Sr", "2e", 0, 0.5, 0.5], ["Si", "1c", 0.5, 0.5, 0], ["O", "1b", 0, 0, 0.5]], "relaxed_in": "r²SCAN+rVV10", "starting_structure": "a calculated one from the Alexandria database"}, "values": {"mean_charges_e": {"Ba": 1.18, "Sr": 1.35, "Si": -2.36, "O": -1.53}, "mean_basin_volumes_Å3": {"Ba": 27.1, "Sr": 20.7, "Si": 51.1, "O": 15.6}}, "ground_state": {"method": "r²SCAN+rVV10", "program": "our DFT code", "energy_above_hull_meV_per_atom": 62, "magnetic_order": "none"}, "notes_on_the_results": {"notes": ["The remaining notes are on the crystal's structure and ground state.", "The ground state's bands, in r²SCAN+rVV10, touch or overlap only slightly, and that functional can close a real gap."]}, "run_times": {"this_property": ["Our DFT code, r²SCAN+rVV10 single point with Bader charges (5 atoms, 288 k-points): 9 s on 4 vCPUs (AMD EPYC)."]}}